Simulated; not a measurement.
{"formula": "LuNiSi3", "space_group": "Cmmm", "property": "sound speeds, the Debye temperature, and rough estimates of the thermal conductivity", "method": {"name": "Christoffel's equation for sound, starting from the crystal as relaxed in RPBE", "program": "dft", "run_in": "RPBE", "by_quantity": ["Debye temperature, longitudinal speed of sound, transverse speed of sound: RPBE, from the elastic constants"], "in_general": "The elastic constants, from strained cells in the ground state's own method, give the speeds and the Debye temperature. Cahill's model gives the conductivity of a glass, and Slack's formula a rough one for the crystal, with no scattering calculated and the anharmonicity guessed from Poisson's ratio. In our test on 51 measured crystals, with r²SCAN's elastic constants, Slack's was typically off by a factor of 2.6, either way. The ground state's own program gives the stresses. Our own scripts fit the elastic constants to them, and apply the published formulas."}, "caution": "Some of these results are doubtful; see the notes after them.", "structure": {"cell": {"a": 3.926, "b": 21.03, "c": 3.932}, "sites": [["Lu", "4i", 0, 0.1693, 0], ["Ni", "4j", 0, 0.3889, 0.5], ["Si", "4i", 0, 0.4438, 0], ["Si", "4j", 0, 0.0563, 0.5], ["Si", "4j", 0, 0.2819, 0.5]], "relaxed_in": "RPBE", "starting_structure": "a calculated one, made by putting other elements into a structure from the Materials Project or the Crystallography Open Database and relaxing it with the learned potential PET-OMat"}, "values": {"longitudinal_sound_speed_of_a_polycrystal_in_km/s": 5.86, "shear_sound_speed_of_a_polycrystal_in_km/s": 3.48, "Debye_mean_of_the_sound_speeds_in_km/s": 3.85, "highest_sound_speed_in_any_direction_in_km/s": 6.61, "lowest_sound_speed_in_any_direction_in_km/s": 3.25, "acoustic_impedance_of_a_polycrystal_in_MRayl": 38.1, "Debye_temperature_from_the_elastic_constants_in_K": 452, "least_lattice_thermal_conductivity_at_300_K_by_Cahill's_model_in_W/(m_K)": 0.97, "lattice_thermal_conductivity_at_300_K_by_Slack's_formula_in_W/(m_K)": null}, "notes_on_the_results": {"notes": ["Sound, from the elastic constants by the DFT code's RPBE: in a polycrystal 5.86 km/s lengthwise and 3.48 in shear, from a bulk modulus of 118 GPa, a shear modulus of 79.0 GPa and a density of 6.50 g/cm³. Its acoustic impedance is 38.1 MRayl.", "The three waves' speeds in km/s are 5.80, 3.64 and 3.25 along a; 6.61, 3.64 and 3.32 along b; 5.53, 3.32 and 3.25 along c. Over all directions they range from 3.25 to 6.61.", "Debye temperature: 452 K, from a mean speed of 3.85 km/s, which is over the single crystal's directions and weights the slowest waves most.", "Cahill's model gives 0.97 W/(m K) at 300 K for the conductivity that its lattice would have as a glass, which is roughly the least that it could have.", "In RPBE it is a metal, whose electrons carry and scatter heat, so Slack's estimate is left out.", "A strain moves atoms by up to 0.08 Å, so a constant may depend on the strain's size."]}, "run_times": {"this_calculation": ["RPBE relaxation in a fixed cell for the elastic constants, 7 runs (10 atoms, 17×17×17 k-mesh): from 97 s (3 steps) to 9.4 min (8 steps) on 16 vCPUs, summing to 37 min.", "RPBE single point for the elastic constants (10 atoms, 17×17×17 k-mesh): 21 s on 16 vCPUs (AMD EPYC).", "Together these used 9.9 vCPU-hours."]}}